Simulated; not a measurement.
{"formula": "Ni5Pd2", "space_group": "Ibam", "property": "band gap", "method": {"name": "HSE06, without phonons or spin–orbit coupling", "program": "dft", "known_error": "In our tests HSE06 closed several narrow gaps, of up to 0.3 eV, and an optical one of 0.75 eV. A zero can also be false where the real crystal has a lower symmetry."}, "notes": ["The remaining notes are on the crystal's structure and ground state.", "r²SCAN can give a metal moments that are too large, or that the real one lacks, and can choose the wrong order."], "values": {"band_gap_eV": 0.0}, "structure": {"cell": {"a": 6.273, "b": 10.77, "c": 5.045}, "sites": [["Ni", "4a", 0, 0, 0.25], ["Ni", "8g", 0, 0.2236, 0.25], ["Ni", "8j", 0.2255, 0.3678, 0], ["Pd", "8j", 0.1838, 0.6015, 0]], "relaxed_in": "r²SCAN", "starting_structure": "a calculated one from the Alexandria database"}, "ground_state": {"method": "r²SCAN", "program": "dft", "energy_above_hull_meV_per_atom": 113, "band_gap_eV": 0.0, "magnetic_order": "ferromagnetic"}, "notes_on_the_results": {"notes": ["Neither spin has a gap at the Fermi level in HSE06.", "HSE06's result is from a start with a U on the d or f orbitals (but none in the result), which ends 2 meV per atom below the usual start, with no atom moved."]}, "run_times": {"this_property": ["HSE06 single point with band energies, 2 runs (14 atoms, 135 k-points, bands at 14 k-points, spin-polarised): 2.2 to 2.8 min each on 16 vCPUs (AMD EPYC).", "HSE06 single point (14 atoms, 135 k-points, spin-polarised): 2.3 min on 16 vCPUs (AMD EPYC).", "Together these used 2.0 vCPU-hours."]}}